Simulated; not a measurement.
{"formula": "BaY2Zn3", "space_group": "P4/mmm", "property": "vacancy", "of": {"defect": "Zn vacancy", "site": ["Zn", "2h", 0.5, 0.5, 0.2118], "charge": 0}, "method": {"name": "r²SCAN supercell, relaxed in a fixed cell", "program": "dft", "known_error": "In 25 pure metals the vacancy's energy was 0.3 eV from the measured one on average and up to 1.1 eV off; no alloy or metallic compound was checked, and of magnetic compounds only two oxides, whose O vacancies were 0.3 and 0.9 eV too high."}, "notes": ["It is in a supercell of 48 atoms that repeats every 10.5 Å.", "Its cell was run without spin, so no moment was looked for.", "In the compound the chemical potential of Zn is at most its element's, and wherever it is lower, the vacancy costs less by as much.", "An element's sites are numbered in the order in which the structure lists them."], "caution": "The crystal's structure or ground state is in some doubt; see the notes after the results.", "values": {"formation_energy_with_its_atom_put_in_its_element_eV": 0.94, "the_same_with_no_atom_moved_eV": 0.97, "element_as": "hcp Zn (space group P6_3/mmc)", "change_of_net_moment_muB": null}, "structure": {"cell": {"a": 3.701, "c": 11.236}, "sites": [["Ba", "1a", 0, 0, 0], ["Y", "2g", 0, 0, 0.3463], ["Zn", "1d", 0.5, 0.5, 0.5], ["Zn", "2h", 0.5, 0.5, 0.2118]], "relaxed_in": "r²SCAN", "starting_structure": "a guess, made by putting other elements into a known structure and scaling its cell"}, "ground_state": {"method": "r²SCAN", "program": "dft", "energy_above_hull_meV_per_atom": 68, "magnetic_order": "none"}, "notes_on_the_results": {"notes": ["Of the sites that DFT relaxed, the cheapest is Zn2.", "Relaxing moves the nearest atoms: 4 Y by 0.02 Å inwards; 1 Zn by 0.10 Å outwards; 4 Ba by 0.01 Å outwards.", "A learned potential (PET-OMat) gave DFT its first guesses, and found no other low minimum by pushing the atoms around this vacancy. Also relaxed: Zn1, 0.62 eV higher (its largest move is Zn's 0.09 Å). That comparison is only on the relaxation's coarser k-points.", "The remaining notes are on the crystal's structure and ground state.", "The crystal's relaxation moved far from the starting structure."]}, "run_times": {"this_property": ["The learned potential PET-OMat, relaxations of a supercell with a vacancy (47 atoms, 2 defect positions): 45 s on 16 vCPUs (AMD EPYC).", "r²SCAN relaxation in a fixed cell, 3 runs (3×3×3 k-mesh): from 34 s (48 atoms, 3 steps) to 54 s (47 atoms, 3 steps) on 16 vCPUs (Intel Xeon), summing to 2.1 min.", "r²SCAN single point, 2 runs (6 atoms): 11 s (216 k-points) and 28 s (1,024 k-points) on 4 vCPUs (Intel Xeon).", "r²SCAN single point, 3 runs (47 atoms): from 15 s (3×3×3 k-mesh) to 1.8 min (128 k-points) on 16 vCPUs (Intel Xeon), summing to 2.5 min.", "Together these used 90 vCPU-minutes.", "Its runs, timed or not, include those on the perfect crystal, but not any shared ones behind its element's energy."]}}